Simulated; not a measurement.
{"formula": "CsRbAt2O6", "space_group": "Pm", "property": "effective masses", "method": {"name": "r²SCAN without spin–orbit coupling or phonons, as the bare bands' conductivity masses, averaged over each edge's carriers at 300 K", "program": "The DFT code and BoltzTraP2 26.3.1", "known_error": "Without spin–orbit coupling, masses in compounds of Tl, Pb, Bi, Po or At can be far off, and in our tests on two lead chalcogenides were about four times the measured ones or more."}, "notes": ["A carrier's mass is the harmonic mean over directions.", "The distance to the next band is the least at one k-point, among the states within 0.1 eV of the edge.", "Spin–orbit coupling on its heavy atoms can change the masses markedly.", "Coordinates of k are in the reciprocal axes of the conventional cell.", "The remaining notes are on the crystal's structure and ground state.", "Nearly all the compounds of At from which the hull is built are copies of like elements' compounds, so a missing competing phase is likelier than usual.", "Spin–orbit coupling, left out unless a result names it, is strong in At. In our r²SCAN tests it raised four astatides' formation energies by 0.2 eV per At atom, lowered KAtF₄'s by as much, and narrowed the astatides' gaps by up to 0.9 eV.", "The gap in r²SCAN is typically 20 to 30% too narrow, by our tests.", "With spin–orbit coupling a gap in r²SCAN is usually too narrow, so it needn't be nearer the real one than the gap without."], "values": {"electron_mass_mₑ": 0.44, "electron_masses_by_direction_mₑ": {"along c": 0.31, "along b": 0.42, "along a": 0.83}, "electron_density_of_states_mass_mₑ": 0.46, "effective_density_of_conduction_states_at_300_K_per_cm3": 7.8e+18, "conduction_bottom_at": "zone-boundary point k = (0.5, 0, 0)", "distance_to_the_next_conduction_band_eV": 0.13, "hole_mass_mₑ": 0.45, "hole_masses_by_direction_mₑ": {"at 3° from c": 0.38, "at 3° from the normal to the bc plane": 0.45, "along b": 0.54}, "hole_density_of_states_mass_mₑ": 0.43, "effective_density_of_valence_states_at_300_K_per_cm3": 7e+18, "valence_top_at": "zone-boundary point k = (0.5, 0, 0)", "distance_to_the_next_valence_band_eV": 0.69}, "structure": {"cell": {"a": 4.498, "b": 6.427, "c": 6.428, "beta": 90.2}, "sites": [["Cs", "1a", 0, 0, 0], ["Rb", "1b", -0.0016, 0.5, 0.5039], ["At", "1a", 0.5155, 0, 0.5132], ["At", "1b", 0.4831, 0.5, 0.0158], ["O", "1a", 0.9482, 0, 0.4903], ["O", "1b", 0.0508, 0.5, 0.988], ["O", "2c", 0.4948, 0.2286, 0.7118], ["O", "2c", 0.5034, 0.277, 0.2197]], "relaxed_in": "r²SCAN", "starting_structure": "a guess, made by putting other elements into another crystal's structure, with its cell estimated from like compounds, by learned potentials and a fit to DFT's volumes"}, "ground_state": {"method": "r²SCAN", "program": "dft", "energy_above_hull_meV_per_atom": 4, "magnetic_order": "none"}, "run_times": {"this_property": ["r²SCAN single point with band energies, 2 runs (10 atoms, 48 k-points): 19 s (bands at 25 k-points) and 64 s (bands at 87 k-points) on 4 vCPUs (Intel Xeon).", "r²SCAN single point with band energies, 4 runs (10 atoms, 48 k-points): from 9 s (bands at 204 k-points) to 39 s (bands at 320 k-points) on 16 vCPUs, summing to 88 s.", "BoltzTraP2, band interpolation and Boltzmann transport (10 atoms, 4 bands, 553 irreducible k-points): 39 s on 4 vCPUs (AMD EPYC).", "Together these used 32 vCPU-minutes."]}}